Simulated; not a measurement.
{"formula": "Ba2CaOs3O12", "space_group": "C2", "property": "refractive index and optical absorption", "method": {"name": "r²SCAN by independent particles, moved to HSE06's gap, without excitons, local fields, phonons or spin–orbit coupling", "program": "dft", "known_error": "We have no test on magnets, and in our tests on 54 other crystals with direct gaps over 1.2 eV, it missed the refractive index measured below the gap by 3% on average."}, "notes": ["Spin–orbit coupling, which is left out, may change the gap and this spectrum.", "The onsets share the error of HSE06's gap. We have no test on such magnets, and in our tests on 44 magnetic insulators of 3d metals HSE06 missed the measured gap by 0.7 eV on average.", "The remaining notes are on the crystal's structure and ground state.", "The ground state's band edges weren't searched for again with spin–orbit coupling, so its gap with that may be too wide. The ground state's two gaps alone don't show whether spin–orbit coupling has inverted the bands.", "r²SCAN can choose the wrong magnetic order, or give one to a crystal that really has none."], "caution": "Some of these results are doubtful; see the notes after them.", "values": {"refractive_index_at_long_wavelengths": 2.78, "electronic_permittivity": 7.73, "refractive_index_at_589_nm": 2.31, "refractive_index_at_589_nm_by_polarisation": {"along b": 2.15, "at 49° from c": 2.35, "at 18° from a": 2.64}, "birefringence_at_long_wavelengths": 0.345, "birefringence_at_589_nm": 0.49, "abbe_number": null, "onset_of_direct_absorption_at_1_per_μm_eV": 1.45, "onset_above_band_gap_eV": 0.08, "onset_of_direct_absorption_at_10_per_μm_eV": 1.53, "direct_absorption_at_589_nm_per_μm": 25, "efficiency_of_an_ideal_solar_cell_0.5_μm_thick_by_direct_absorption_percent": 29.4}, "structure": {"cell": {"a": 11.748, "b": 7.27, "c": 6.663, "beta": 121.37}, "sites": [["Ba", "4c", 0.111, 0, 0.3742], ["Ca", "2a", 0, 0.4821, 0], ["Os", "2b", 0, 0.5044, 0.5], ["Os", "4c", 0.2459, 0.7524, 0.9973], ["O", "4c", 0.0575, 0.6968, 0.7392], ["O", "4c", 0.0682, 0.3083, 0.7599], ["O", "4c", 0.1486, 0.4736, 0.5078], ["O", "4c", 0.171, 0.9922, 0.9667], ["O", "4c", 0.2022, 0.6674, 0.2036], ["O", "4c", 0.2073, 0.2829, 0.2195]], "relaxed_in": "r²SCAN", "starting_structure": "a calculated one from the Alexandria database"}, "ground_state": {"method": "r²SCAN", "program": "dft", "energy_above_hull_meV_per_atom": 25, "magnetic_order": "antiferromagnetic", "kind_of_order_is_decided_in_this_method": false}, "notes_on_the_results": {"notes": ["Every transition is moved up by 1.07 eV, which makes the least direct gap 1.45 eV, as in HSE06. The band gap in HSE06 is 1.37 eV, and without phonons nothing is absorbed between the two.", "The transition across r²SCAN's least direct gap is weak: its Kane energy 2|p|²/m is 0.05 eV, as a mean over polarisations. The first transition at that point whose mean Kane energy is 1 eV or more lies 3.05 eV higher. But absorption is strong just above that gap, so the transition across the least direct gap doesn't describe the edge.", "The polarisations' onsets lie close together: their spread, from where one reaches 1 per μm to where all do, is 0.08 eV.", "Up to 8 eV, the mean ε₂, smoothed by 0.1 eV, has peaks of 9.3 at 1.8 eV, 9.6 at 4.6 eV and 4.0 at 7.4 eV.", "Light of 589 nm lies above the direct gap, so the index there is the real part of a complex one, which we haven't tested and which can change fast with the wavelength. The mean index doesn't rise from 656 nm to 486, where it is 2.61 and 1.75, so it has no Abbe number.", "Sunlight (AM1.5G) offers 33.9 mA/cm² above the band gap of 1.37 eV, of which a film 500 nm thick on a mirror, with no reflection at its front, absorbs 29.7 by direct transitions. With only the radiative loss of a perfect absorber with that gap, a film's efficiency would be 29.4%. That is as uncertain as the absorption near the edge.", "The shift exceeds the gap that it corrects, so the strength of the absorption near the edge is uncertain. Where that absorption is strong, the index is uncertain too, even at long wavelengths. In a magnet one shift for all transitions is crude, and those within an ion's own shell, which colour many such crystals, are missing. If p, d or f levels of Os form a band edge, spin–orbit coupling mixes them, which can brighten a weak or forbidden transition, though not one that parity forbids.", "The remaining notes are on the crystal's structure and ground state.", "The crystal's relaxation began in space group R-3m with 18 atoms in the primitive cell, and didn't keep that symmetry.", "In r²SCAN, a gap as narrow as this crystal's is often half the real one, or less."]}, "run_times": {"this_property": ["HSE06 single point with band energies (36 atoms, 18 k-points, bands at 8 k-points, spin-polarised): 76 s on 16 vCPUs (AMD EPYC).", "r²SCAN single point with independent-particle optics (36 atoms, 216 k-points, 315 bands, k·p interpolation between the k-points, spin-polarised): 19 min on 16 vCPUs (Intel Xeon).", "r²SCAN single point with independent-particle optics (36 atoms, 216 k-points, 1 k-point for the optics, 102 empty bands, spin-polarised): 4.2 min on 16 vCPUs (AMD EPYC).", "Together these used 6.5 vCPU-hours."]}}